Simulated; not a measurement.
{"formula": "HfTiO4", "space_group": "P-1", "property": "core-level binding energy in X-ray photoemission", "of": {"line": "Ti 2p3/2"}, "method": {"name": "HSE06 without the valence electrons' spin–orbit coupling, with a core electron taken out of one atom in a supercell of 72 atoms, and the valence electrons relaxed (ΔSCF)", "program": "dft", "known_error": "In our tests without moments, this calculation in HSE06 missed 25 measured lines of B to Ti by 0.45 eV on average, mostly on the low side."}, "notes": ["The hole leaves the supercell charged. The DFT code adds 0.42 eV for its periodic images, with the electrons' permittivity of 5.0 to 5.6 that it gives in r²SCAN.", "Counted from the valence band's top, an energy tells as much of that top as of the atom's charge, and a spectrum that is counted from the Fermi level would lie higher.", "The energies are the calculation's own, with no measured line to set their scale. In the supercell, the DFT code's search for a lower state of the electrons was off. Satellites, vibrations and surfaces are left out.", "The remaining notes are on the crystal's structure and ground state.", "In a wide-gap oxide of Ti, V, Nb, Ta, Mo or W, the gap in r²SCAN is typically 0 to 15% below the measured edge of absorption, by our tests."], "structure": {"cell": {"a": 4.88, "b": 5.021, "c": 5.354, "alpha": 94.65, "beta": 92.22, "gamma": 94.22}, "sites": [["Hf", "2i", 0.0248, 0.2801, 0.2184], ["Ti", "2i", 0.473, 0.2427, 0.6911], ["O", "2i", 0.218, 0.0831, 0.8826], ["O", "2i", 0.2474, 0.5915, 0.0779], ["O", "2i", 0.2557, 0.524, 0.5628], ["O", "2i", 0.291, 0.0434, 0.3849]], "relaxed_in": "r²SCAN", "starting_structure": "an ordered model of a disordered alloy, made by putting other elements into a structure from the Materials Project or the Crystallography Open Database and relaxing it with the learned potential PET-OMat"}, "values": {"binding_energy_from_the_valence_band_top_eV": 455.13, "counted_from": "the valence band's top"}, "ground_state": {"method": "r²SCAN", "program": "dft", "energy_above_hull_meV_per_atom": 16, "magnetic_order": "none"}, "notes_on_the_results": {"notes": ["The same calculation in plain r²SCAN gives 457.97 eV. Part of that difference is the core's own, and alike in all of the element's crystals."]}, "run_times": {"this_property": ["HSE06 single point (12 atoms, 48 k-points): 16 s on 16 vCPUs (AMD EPYC).", "r²SCAN DFPT permittivity and Born charges with their ground state (12 atoms, 80 k-points, further k-points of its own for the field's response): 7 s on 16 vCPUs (AMD EPYC).", "pydefect, image-charge correction: 2 s on 4 vCPUs (AMD EPYC).", "HSE06 ΔSCF core-level binding energy from a ground state and a spin-polarised core-hole run (72 atoms, 8 k-points): 48 min on 32 vCPUs (AMD EPYC).", "r²SCAN single point (12 atoms, 48 k-points): 7 s on 4 vCPUs (AMD EPYC).", "r²SCAN ΔSCF core-level binding energy from a ground state and a spin-polarised core-hole run (72 atoms, 8 k-points): 2.7 min on 16 vCPUs (AMD EPYC).", "Together these used 26 vCPU-hours."]}}